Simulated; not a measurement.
{"material": "amorphous In₈₀Ga₂₀ oxide", "family": "amorphous oxide semiconductors", "design": {"base": "In", "second": "Ga", "second_percent": 20, "third": null, "third_percent": 0, "fourth": null, "fourth_percent": 0}, "nominal_atomic_percent": {"Ga": 8.0, "In": 32.0, "O": 60.0}, "method": "The learned potential PET-MAD-S 1.6 cooled 6 melts of about 100 atoms (starting temperature 3200 to 4000 K) at 71 to 680 K/ps, with its pressure corrected to DFT's, to 45% of their starting temperature, and then to 300 K in a few ps. r²SCAN+rVV10 then relaxed each glass's atoms and volume at 0 K. Springs kept the hot anions from pairing. So fast a quench leaves more disorder than a real glass has, and the composition may really crystallise or unmix. VASP then calculated the cells in r²SCAN+rVV10 at one k-point, without spin. A cell counts as relaxed if no force is over 0.15 eV/Å. A learned potential proposes how the ions follow a strain or a field, and directions in which it slides are pinned. That can leave one cell's modulus a fifth too high. The moduli are Voigt's averages, an upper bound. Neighbours are counted within 1.32 times the cation's usual distance to its three nearest anions, and their means are over the cations. The mean bond length averages each kind of bond's median. The formation energy is from the elements' crystals and molecules, whose runs had their own cutoff and k-meshes, with no correction. The electrons' responses are plain r²SCAN's. ε∞ is from our DFT code, by perturbation theory on a 3×3×3 mesh, with the cells as VASP had relaxed them. The ions' part of κ is VASP's, with Born charges from a finite field at one k-point. The spectrum is VASP's, of independent electrons on a 3×3×3 mesh, with the empty bands raised by HSE06's shift. Tauc's line is fitted where α is 30,000 to 200,000 per cm, and no gap is given where it ends well below the cells' lowest transitions. The index is at 633 nm, from our DFT code's ε∞, with that spectrum's dispersion.", "check_against_measurements": {"summary": "Against measurements on dense films and bulk glasses of oxides and oxynitrides, this method's mean error, and its root-mean-square error in a change, were: density 1% low and 5% (45 cases); Young's modulus 18% low and 21% (29 cases); index 1% high and 3% (34 cases); dielectric constant κ 3% low and 37% (76 cases); Tauc gap 13% low and 23% (31 cases, and 1 with no value). Over amorphous materials of all sorts, they were 1% high and 2% for 50 bond lengths, and 1% high and 13% for 53 coordination numbers. No formation energy or thermal conductivity was compared. Those cases had ε∞ from VASP's finite field at one k-point, so the index and κ with our DFT code's ε∞ haven't been compared with measurements.", "properties": {"density": {"bar": "met", "least_change_taken_as_resolved": "12%"}, "Young's modulus": {"bar": "missed, with an error in a change of 21% (23% among films), against a bar of 11% and 64% for predicting no change", "least_change_taken_as_resolved": "26%"}, "refractive index": {"bar": "missed, with an error in a change of 4.1% among films, against a bar of 3.5% and 19% for predicting no change", "least_change_taken_as_resolved": "7%"}, "dielectric constant κ": {"bar": "missed, with an error in a change of 37% (45% among films), against a bar of 15% and 90% for predicting no change", "least_change_taken_as_resolved": "57%"}, "mean bond length": {"bar": "missed, with an error in a change of 2.7% among films, against a bar of 2% and 22% for predicting no change", "least_change_taken_as_resolved": "4%"}, "mean coordination number": {"bar": "missed, with an error in a change of 13% (15% among films), against a bar of 10% and 69% for predicting no change", "least_change_taken_as_resolved": "17%"}}}, "density_g_per_cm3": {"mean": 6.621, "standard_error": 0.056, "cells": 6}, "youngs_modulus_gpa": {"mean": 106.297, "standard_error": 2.413, "cells": 6}, "refractive_index": {"mean": 2.158, "standard_error": 0.013, "cells": 4}, "static_dielectric_constant": {"mean": 16.686, "standard_error": 0.983, "cells": 4}, "mean_coordination": {"mean": 5.45, "standard_error": 0.038, "cells": 6}, "mean_bond_length_angstrom": {"mean": 2.117, "standard_error": 0.003, "cells": 6}, "formation_energy_ev_per_atom": {"mean": -1.825, "standard_error": 0.007, "cells": 6}, "reuss_lower_bound_on_youngs_modulus_gpa": 96.688, "neighbours": {"Ga": {"O": {"number": 4.646, "median_distance_angstrom": 1.914}}, "In": {"O": {"number": 5.651, "median_distance_angstrom": 2.159}}, "O": {"Ga": {"number": 0.619, "median_distance_angstrom": 1.914}, "In": {"number": 3.014, "median_distance_angstrom": 2.159}}}, "notes_on_the_results": {"remarks": ["1 of the 6 melts showed Bragg peaks at first, and ended amorphous only when cooled again, faster.", "HSE06's highest filled and lowest empty levels at Γ, which may be a defect's, lie 2.32, 2.28, 2.22, 2.15 eV apart in the cells. It puts the six levels on each side of the gap 1.09 eV further apart, on average, than r²SCAN does.", "No Tauc gap is given, since the fitted line ends below the cells' lowest transitions.", "The cells' own indices are 2.156, 2.128, 2.189, 2.157, and those cells' mean density is 6.579 g/cm³."]}, "run_times": ["melt and quench on the learned potential PET-MAD-S 1.6, 6 runs (100 atoms): 2,100 to 5,028 s each on 16 vCPUs (AMD EPYC, Intel Xeon).", "r²SCAN response to a field in our DFT code, 4 runs (100 atoms): 27 to 30 s each on one H100."]}